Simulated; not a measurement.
{"formula": "C12H15ClN2OS", "space_group": "P-1", "property": "band gap", "method": {"name": "HSE06, without phonons or spin–orbit coupling, but for the values that name the coupling", "program": "dft", "known_error": "In our tests on crystals of molecules or rare-gas atoms, HSE06's gap was 2 to 4.6 eV narrower than our G₀W₀'s and 3.8 narrower than one measured band gap, though 0.3 above one edge of absorption."}, "notes": ["HSE06's band edges were sought on its k-mesh, at points where the ground state's bands lie at or near their edges, and where its own levels pointed to a narrower gap. So a place that symmetry doesn't fix is usually taken from those bands, and is only rough.", "Coordinates of k are in the reciprocal axes of the conventional cell."], "values": {"band_gap_eV": 4.36, "gap_type": "indirect, but nearly direct", "valence_top_at": "zone-boundary point k = (0.5, 0.5, −0.5)", "conduction_bottom_at": "near k = (0.33, −0.19, 0.13)", "least_direct_gap_eV": 4.39, "least_direct_gap_at": "near k = (0.38, −0.21, 0.15)", "band_gap_with_spin_orbit_eV": 4.36}, "structure": {"cell": {"a": 5.968, "b": 9.247, "c": 11.843, "alpha": 102.22, "beta": 96.03, "gamma": 93.67}, "sites": [["C", "2i", 0.0138, 0.3997, 0.2713], ["C", "2i", 0.0242, 0.8051, 0.0478], ["C", "2i", 0.0252, 0.7102, 0.1419], ["C", "2i", 0.0666, 0.313, 0.1679], ["C", "2i", 0.0854, 0.7151, 0.9332], ["C", "2i", 0.1946, 0.5422, 0.7279], ["C", "2i", 0.1893, 0.92, 0.6013], ["C", "2i", 0.2956, 0.6569, 0.9296], ["C", "2i", 0.3224, 0.927, 0.181], ["C", "2i", 0.3506, 0.5697, 0.8274], ["C", "2i", 0.4343, 0.1488, 0.4186], ["C", "2i", 0.4719, 0.9698, 0.7687], ["H", "2i", 0.0372, 0.593, 0.1054], ["H", "2i", 0.0908, 1.0062, 0.6446], ["H", "2i", 0.1307, 0.2777, 0.8179], ["H", "2i", 0.1333, 0.4228, 0.3497], ["H", "2i", 0.1243, 0.8118, 0.6158], ["H", "2i", 0.1649, 0.9147, 0.5079], ["H", "2i", 0.1946, 0.0692, 0.0122], ["H", "2i", 0.2292, 0.2677, 0.1657], ["H", "2i", 0.2567, 0.1204, 0.3835], ["H", "2i", 0.3322, 0.0198, 0.8112], ["H", "2i", 0.4193, 0.6804, 1.0066], ["H", "2i", 0.4536, 0.1446, 0.5104], ["H", "2i", 0.5112, 0.5215, 0.8246], ["H", "2i", 0.4824, 0.2636, 0.411], ["H", "2i", 0.4874, 0.8625, 0.7943], ["O", "2i", 0.1914, 0.1459, 0.9637], ["N", "2i", 0.1968, 0.9318, 0.0882], ["N", "2i", 0.4273, 0.9566, 0.6443], ["S", "2i", 0.2652, 0.7815, 0.2511], ["Cl", "2i", 0.2629, 0.431, 0.6008]], "relaxed_in": "r²SCAN+rVV10", "starting_structure": "a measured one from the Crystallography Open Database"}, "ground_state": {"method": "r²SCAN+rVV10", "program": "dft", "energy_above_hull_meV_per_atom": 232, "band_gap_eV": 3.33, "magnetic_order": "none"}, "notes_on_the_results": {"notes": ["Spin–orbit coupling doesn't change the gap in r²SCAN on this structure, and so is taken not to change HSE06's."]}, "run_times": {"this_property": ["HSE06 single point with band energies (64 atoms, 12 k-points, bands at 6 k-points): 25 s on 32 vCPUs (Intel Xeon).", "r²SCAN single point, 2 runs (64 atoms): 8 s (16 k-points) and 24 s (72 k-points) on 16 vCPUs (Intel Xeon).", "r²SCAN single point with band energies, 3 runs (64 atoms, 16 k-points): from 7 s (bands at 15 k-points) to 20 s (bands at 82 k-points) on 16 vCPUs, summing to 39 s.", "r²SCAN+SOC single point with band energies (64 atoms, 16 k-points, with a search for the band edges over many further k-points): 32 s on 16 vCPUs (Intel Xeon).", "Together these used 41 vCPU-minutes.", "Of these, the runs added for a study of the band edges with spin–orbit coupling (methods run: r²SCAN, r²SCAN+SOC) used 27 vCPU-minutes.", "A calculation may also rest on runs that weren't added for it."]}}